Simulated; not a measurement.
{"formula": "Ca3PdN", "space_group": "Pm-3m", "property": "orbital make-up of the electronic states", "method": {"name": "r²SCAN, with Löwdin's projections of the states", "program": "our DFT code", "known_error": "In our tests on 61 crystals, our DFT code and VASP agreed within 0.05 eV on a centre and 1 point on a share nine times in ten, but another choice of orbitals often changes a share by 10 to 60% of itself, and typically moves a centre by 0.1 eV, or by 0.3 for an early metal's d and 0.7 for a metal's p."}, "notes": ["Our DFT code projects the states on free atoms' orbitals, made orthogonal by Löwdin's method, and our own script averages over energy, so counts and shares are approximate.", "A shell's centre is the mean energy of the middle 80% of its filled states, over all its element's atoms, and its marks are the means around their 10% and 90% points. Its count includes its share of the bonds, so a formally empty shell has one too.", "What a shell has below the lowest energy that is counted, as in the 2s bands of N, O and F, is left out, so its count can be short.", "Energies are from the Fermi level, and states are counted down to −12 eV. A shell may have gaps between its marks, so its centre is a mean and needn't be a level. Weight in a distant band can pull a mark far out, and the centre too.", "Densities of states are of both spins, and are converged to about 5%, except beside narrow peaks and in dips. Those at the Fermi level are averaged over about 0.1 eV, so beside a steep edge they take in its tail.", "The empty d shell of Ca is projected on for the shares, and not for the counts.", "The d shell of Ca is wide enough to take in part of the neighbours' states, so its weight at the Fermi level can be too high."], "caution": "Some of these results are doubtful; see the notes after them.", "structure": {"cell": {"a": 4.776}, "sites": [["Ca", "3c", 0, 0.5, 0.5], ["Pd", "1a", 0, 0, 0], ["N", "1b", 0.5, 0.5, 0.5]], "relaxed_in": "r²SCAN", "starting_structure": "a calculated one, made by putting other elements into a structure from the Materials Project or the Crystallography Open Database and relaxing it with the learned potential PET-OMat"}, "values": {"filled_shells": {"Pd 4d": {"electrons_per_atom": 9.7, "centre_eV": -2.47, "lower_mark_eV": -2.8, "upper_mark_eV": -2.1}, "N 2p": {"electrons_per_atom": 4.9, "centre_eV": -2.15, "lower_mark_eV": -3.2, "upper_mark_eV": -1.4}}, "states_at_the_fermi_level_per_eV_per_atom": 0.47, "mean_states_per_eV_per_atom_in_ranges_from_the_fermi_level": {"−1.5 to 0 eV": 0.23, "−0.3 to 0 eV": 0.38, "0 to 0.3 eV": 0.48, "0 to 1.5 eV": 0.59}, "shares_at_the_fermi_level_percent": {"Ca 3d": 47, "N 2p": 6, "Pd 4d": 3, "the rest": 44}, "states_at_the_fermi_level_per_eV_per_atom_of_its_element": {"Ca 3d": 0.37, "Pd 4d": 0.061, "N 2p": 0.15}}, "ground_state": {"method": "r²SCAN", "program": "our DFT code", "energy_above_hull_meV_per_atom": 58, "magnetic_order": "none"}, "notes_on_the_results": {"notes": ["Within 1.5 eV of the Fermi level the density of states, per eV and atom and averaged over about 0.1 eV, is highest (1.07) at +1.40 eV. Within 1.5 eV of the Fermi level it is lowest (0.012) at −1.15 eV.", "The rest of the states lies in shells that aren't named, such as most elements' outer s, or in no orbital, as between the atoms. At the Fermi level it is so large that the named shells are a poor description. Most metals' empty p shells aren't projected on, so their neighbours' counts and shares take in part of that weight."]}, "run_times": {"this_property": ["Our DFT code, r²SCAN single point with density of states, 2 runs (5 atoms, 8×8×8 k-mesh, 14×14×14 k-mesh for the density of states): 13 to 14 s each on 4 vCPUs (AMD EPYC).", "Of these, the runs added for the analysis of the shells (methods run: r²SCAN) used 52 vCPU-seconds.", "Of these, the runs added for the analysis of the Fermi level (methods run: r²SCAN) used 56 vCPU-seconds.", "A calculation may also rest on runs that weren't added for it."]}}